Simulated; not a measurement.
{"material": "amorphous SiO₂/largely crystalline HfO₂ with an oxide layer of 50% Nd and 50% W", "family": "dipole layers between amorphous silica and largely crystalline hafnia", "design": {"dopant": "W", "codopant": "Nd", "share": 50}, "added_cations_1e14_per_cm2": {"Nd": 3.63, "W": 3.63}, "method": "Learned potentials made this structure. NEP89 quenched the two films, and PET-MAD relaxed them, and then, with every mass set to 25 u, melted the middle of the stack at 5000 K, held it at 3200 K for 4.5 ps, cooled it to 1400 K in 9 ps and then to 100 K, and relaxed it. r²SCAN in our DFT code at 500 eV (PAW, Γ point, dipole correction) then relaxed it for up to 12 steps, towards 0.12 eV/Å. Atoms tagged 0 stayed where the potentials put them, and those tagged 2 moved as one body. The undoped stacks' and crystalline oxides' values were calculated beforehand in our DFT code, with the same PAW files. A threshold shift is the vacuum step of a blank, which is the same stack with a layer of HfO₂, less this stack's. The learned potential is poor for open 4f shells, so it melted La in place of Nd, and only the DFT relaxation tells the two apart. There Nd is trivalent, with its 4f electrons held in the core, so their levels are left out of the gap.", "check_against_measurements": "This method missed its check: for six elements, differences between mean shifts were 0.32 V off, where 0.25 was allowed and predicting no change gives 0.44. That supports a large change's direction, and not its size. The other quantities are unchecked. No measured shift was compared for Nd. No measured shift was compared for W.", "limits": "There is no silicon channel, gate metal or fixed charge, and the layer was put at the interface by hand. The potentials have no explicit long-range electrostatics. PET-MAD's energies favour large dipoles more than r²SCAN's do, so it probably exaggerates differences between layers. The slab's free faces can set its gap. The melt's height is fixed by an assumed volume for each oxide, which the added thickness mostly repeats.", "note": "This is one small glass. Its step scatters from glass to glass by 0.6 to 1.2 V, depending on the layer, so only the mean of many is a prediction. A state's shares are as our DFT code divides it among the atoms, and another division would give other shares.", "caution": "Some of these results are doubtful; see the notes after them.", "zero_of_the_shifts": "The blank only adds HfO₂ to HfO₂, which should shift nothing, yet its vacuum step lies 0.26 ± 0.05 V from that of the stack with no layer, for an unknown cause. So the zero of these shifts is unsure by about that much, and those from the blank were mostly more negative than the measured ones.", "threshold_shift_of_all_cells_V": {"mean": -0.322, "standard_error": 0.081, "cells": 128, "mean_from_the_stack_with_no_layer": -0.058}, "r2SCAN": {"vacuum_step_hafnia_less_silica_eV": -1.737, "slab_gap_eV": 3.631, "highest_filled_state_shares": {"Si": 0.0, "O": 0.95, "Hf": 0.05, "Nd": 0.0, "W": 0.0}, "lowest_empty_state_shares": {"Si": 0.01, "O": 0.39, "Hf": 0.04, "Nd": 0.01, "W": 0.55}, "threshold_shift_V": -0.195, "largest_force_left_eV_per_angstrom": 0.351, "dopants": {"Nd": {"effective_coordination_number": 4.97, "oxygen_bond_angstrom": 2.363, "share_of_its_oxygens_on_Si": 0.26, "share_of_its_oxygens_on_Hf": 0.42}, "W": {"effective_coordination_number": 4.38, "oxygen_bond_angstrom": 1.821, "share_of_its_oxygens_on_Si": 0.17, "share_of_its_oxygens_on_Hf": 0.39}}, "Si_O_Si_bridges": 45, "oxygens_on_one_Si": 6, "O_O_bonds": 0}, "structure_from_the_learned_potentials": {"cell_angstrom": [10.5, 10.5, 30.0], "elements": "Si O O O O Si Si O O O Si O Si O O Si Si O Si Si O O O O O O O Si O O Si O O O O O O O Si O Si Si O O Si O Si O O O O Si O O O O Si O O O Si O O Si O O Si O O Si Si Si O Hf Hf O O O O O O O O Hf O Hf O O O O O Hf O Hf O Hf O O O O O Hf Hf O O Hf Hf O O O O O Hf Hf O O O O Hf Hf O O O O Hf Hf O O O O Hf Hf O O Hf Hf O Hf Hf O O O Hf O Nd W O O O O O W O O O O O Nd O Nd O O Nd O W O O O W O", "tags": "00000101101101110010101010110010110000110110010101101101111000011010010022122212111111222121212112212111221211122211112212211211122222211221221111111111111111111111111111", "positions_angstrom": [[2.89, 8.423, 5.773], [7.888, 6.806, 6.121], [8.286, 2.009, 7.1], [9.665, 8.575, 5.625], [4.387, 8.602, 5.198], [9.165, 2.804, 11.454], [6.776, 9.222, 8.654], [4.181, 3.54, 9.635], [0.639, 5.19, 12.917], [8.072, 8.752, 7.791], [0.962, 8.876, 11.14], [0.444, 5.577, 10.338], [1.938, 3.24, 6.84], [7.069, 10.382, 9.778], [8.824, 6.378, 13.344], [9.4, 5.305, 9.826], [1.843, 8.073, 8.314], [3.144, 2.26, 6.36], [8.754, 7.27, 11.941], [1.388, 6.0, 6.315], [5.926, 2.041, 10.555], [4.971, 0.527, 5.608], [4.577, 7.108, 13.937], [1.742, 9.541, 5.416], [8.94, 3.783, 10.182], [8.966, 5.626, 8.309], [8.477, 6.255, 10.734], [9.689, 4.984, 13.561], [0.643, 9.047, 7.773], [0.4, 2.81, 6.536], [0.613, 1.136, 10.015], [2.182, 4.626, 6.077], [5.459, 6.277, 11.577], [8.157, 1.563, 11.633], [7.006, 9.18, 5.363], [5.868, 2.868, 6.052], [1.496, 6.551, 7.846], [10.315, 5.756, 6.017], [4.276, 6.06, 12.692], [6.349, 7.937, 9.582], [8.16, 8.385, 6.196], [6.796, 0.805, 11.114], [6.195, 0.281, 12.51], [10.125, 0.452, 6.145], [8.85, 5.644, 6.686], [2.216, 1.505, 9.951], [0.329, 9.528, 6.235], [1.818, 8.142, 9.924], [4.987, 1.571, 8.111], [0.091, 2.131, 11.189], [2.783, 6.222, 11.969], [9.874, 1.693, 7.117], [0.267, 10.146, 10.44], [4.779, 8.767, 11.534], [2.157, 7.042, 5.338], [7.364, 8.106, 12.07], [5.966, 7.784, 11.151], [2.155, 3.86, 11.122], [10.163, 8.023, 11.716], [5.635, 9.435, 7.528], [4.702, 1.822, 6.519], [6.578, 3.609, 8.414], [3.113, 8.473, 7.39], [1.522, 5.269, 11.555], [1.925, 9.322, 12.312], [1.97, 3.516, 8.425], [2.651, 3.083, 9.811], [10.328, 1.296, 8.602], [8.047, 4.34, 6.222], [5.468, 2.703, 9.181], [7.188, 3.207, 6.944], [5.518, 9.542, 5.914], [3.479, 2.015, 22.975], [10.478, 0.545, 24.368], [3.569, 9.71, 20.555], [6.974, 2.015, 22.979], [5.223, 4.502, 24.744], [5.229, 6.943, 24.795], [6.252, 8.963, 18.849], [5.23, 9.752, 24.741], [9.009, 3.677, 12.841], [2.993, 5.355, 15.209], [7.19, 0.75, 19.004], [8.837, 7.402, 19.052], [2.482, 8.28, 14.986], [0.051, 9.936, 20.599], [10.475, 4.543, 22.788], [10.473, 7.266, 22.982], [10.483, 9.794, 22.783], [10.295, 3.548, 18.917], [1.731, 9.749, 24.739], [6.698, 9.925, 20.625], [3.476, 4.543, 22.789], [3.489, 4.226, 20.647], [10.476, 2.017, 22.981], [5.517, 7.003, 18.658], [8.642, 8.804, 20.773], [3.476, 7.264, 22.985], [8.724, 4.502, 24.743], [4.91, 5.591, 20.051], [6.98, 7.262, 22.976], [1.672, 7.339, 19.33], [0.14, 4.507, 20.651], [1.691, 8.477, 21.12], [1.73, 1.691, 24.791], [3.479, 0.545, 24.366], [5.241, 3.48, 17.758], [8.722, 6.947, 24.802], [5.29, 8.535, 21.21], [9.431, 1.032, 20.489], [8.675, 3.642, 20.99], [3.482, 9.789, 22.784], [6.977, 5.796, 24.372], [8.725, 3.132, 23.27], [6.87, 3.479, 19.075], [3.946, 0.269, 17.968], [0.068, 8.658, 18.936], [9.888, 5.974, 17.689], [6.975, 0.547, 24.37], [8.726, 8.382, 23.267], [1.836, 0.291, 19.988], [1.724, 4.499, 24.743], [8.73, 9.755, 24.735], [5.255, 3.378, 21.257], [6.758, 4.642, 20.7], [1.726, 8.38, 23.267], [5.364, 5.371, 17.374], [4.807, 7.754, 16.642], [1.706, 3.275, 21.179], [5.224, 1.695, 24.798], [5.225, 3.134, 23.27], [5.229, 8.38, 23.268], [1.72, 6.941, 24.797], [6.977, 9.792, 22.786], [10.472, 5.795, 24.373], [5.818, 0.081, 17.573], [9.657, 4.799, 15.157], [1.727, 3.133, 23.268], [3.473, 5.794, 24.375], [3.571, 8.062, 19.277], [8.724, 1.695, 24.797], [6.977, 4.54, 22.788], [8.586, 2.237, 19.137], [7.26, 6.429, 19.901], [3.837, 9.63, 13.286], [3.506, 3.397, 14.543], [9.207, 8.94, 16.134], [1.209, 0.114, 16.056], [1.948, 2.902, 14.083], [2.219, 6.909, 17.346], [4.385, 4.515, 13.252], [9.994, 4.32, 16.966], [1.034, 3.533, 16.698], [5.034, 0.508, 20.619], [8.596, 3.222, 17.097], [4.507, 1.937, 14.099], [1.998, 5.529, 20.065], [7.069, 7.748, 15.454], [6.107, 1.946, 16.725], [2.101, 1.618, 17.975], [6.359, 9.944, 15.689], [9.175, 1.023, 14.96], [6.844, 1.445, 14.458], [10.119, 6.368, 20.199], [9.958, 0.058, 16.226], [7.443, 7.213, 17.506], [3.686, 3.144, 18.978], [9.777, 0.92, 17.804], [3.273, 7.013, 15.878], [3.709, 3.105, 16.345]]}, "structure_after_r2SCAN": {"cell_angstrom": [10.5, 10.5, 30.0], "elements": "Si O O O O Si Si O O O Si O Si O O Si Si O Si Si O O O O O O O Si O O Si O O O O O O O Si O Si Si O O Si O Si O O O O Si O O O O Si O O O Si O O Si O O Si O O Si Si Si O Hf Hf O O O O O O O O Hf O Hf O O O O O Hf O Hf O Hf O O O O O Hf Hf O O Hf Hf O O O O O Hf Hf O O O O Hf Hf O O O O Hf Hf O O O O Hf Hf O O Hf Hf O Hf Hf O O O Hf O Nd W O O O O O W O O O O O Nd O Nd O O Nd O W O O O W O", "tags": "00000101101101110010101010110010110000110110010101101101111000011010010022122212111111222121212112212111221211122211112212211211122222211221221111111111111111111111111111", "positions_angstrom": [[2.89, 8.423, 5.773], [7.888, 6.806, 6.121], [8.286, 2.009, 7.1], [9.665, 8.575, 5.625], [4.387, 8.602, 5.198], [9.216, 2.774, 11.401], [6.776, 9.222, 8.654], [4.162, 3.54, 9.626], [0.734, 5.262, 12.813], [8.072, 8.752, 7.791], [0.982, 8.878, 11.125], [0.544, 5.582, 10.255], [1.938, 3.24, 6.84], [7.156, 10.456, 9.644], [8.865, 6.316, 13.307], [9.493, 5.287, 9.787], [1.843, 8.073, 8.314], [3.144, 2.26, 6.36], [8.822, 7.236, 11.923], [1.388, 6.0, 6.315], [5.902, 2.03, 10.527], [4.971, 0.527, 5.608], [5.018, 6.335, 13.852], [1.742, 9.541, 5.416], [9.061, 3.753, 10.12], [8.966, 5.626, 8.309], [8.58, 6.234, 10.709], [9.804, 4.968, 13.451], [0.643, 9.047, 7.773], [0.4, 2.81, 6.536], [0.624, 1.068, 9.986], [2.182, 4.626, 6.077], [5.657, 6.048, 11.353], [8.108, 1.621, 11.617], [7.006, 9.18, 5.363], [5.868, 2.868, 6.052], [1.496, 6.551, 7.846], [10.315, 5.756, 6.017], [4.512, 5.618, 12.444], [6.333, 8.006, 9.642], [8.16, 8.385, 6.196], [6.824, 0.803, 10.995], [6.228, 0.087, 12.282], [10.125, 0.452, 6.145], [8.85, 5.644, 6.686], [2.229, 1.426, 9.878], [0.329, 9.528, 6.235], [1.849, 8.127, 9.926], [4.987, 1.571, 8.111], [0.093, 2.004, 11.192], [3.009, 5.998, 11.826], [9.874, 1.693, 7.117], [0.241, 10.076, 10.358], [4.767, 8.422, 11.772], [2.157, 7.042, 5.338], [7.394, 7.989, 12.112], [6.004, 7.648, 11.185], [2.077, 3.727, 11.084], [10.21, 8.019, 11.751], [5.635, 9.435, 7.528], [4.702, 1.822, 6.519], [6.578, 3.609, 8.414], [3.113, 8.473, 7.39], [1.625, 5.218, 11.456], [1.922, 9.417, 12.265], [1.97, 3.516, 8.425], [2.65, 3.01, 9.779], [10.328, 1.296, 8.602], [8.047, 4.34, 6.222], [5.455, 2.717, 9.169], [7.188, 3.207, 6.944], [5.518, 9.542, 5.914], [3.404, 1.389, 22.431], [10.403, -0.082, 23.824], [3.46, 9.087, 20.062], [6.899, 1.388, 22.436], [5.148, 3.876, 24.201], [5.154, 6.317, 24.252], [6.262, 8.488, 18.312], [5.155, 9.125, 24.197], [9.111, 3.676, 12.757], [3.054, 4.872, 14.632], [7.065, 0.311, 18.576], [8.767, 6.803, 18.687], [2.898, 7.769, 14.525], [-0.009, 9.344, 20.072], [10.4, 3.916, 22.244], [10.398, 6.64, 22.439], [10.408, 9.167, 22.24], [10.33, 2.891, 18.449], [1.656, 9.122, 24.195], [6.61, 9.393, 20.104], [3.401, 3.917, 22.245], [3.377, 3.658, 20.1], [10.401, 1.391, 22.438], [5.501, 6.551, 18.113], [8.568, 8.249, 20.284], [3.401, 6.637, 22.441], [8.649, 3.876, 24.199], [4.826, 4.839, 19.184], [6.906, 6.635, 22.432], [1.637, 6.742, 18.664], [0.042, 3.927, 20.157], [1.63, 7.865, 20.574], [1.655, 1.064, 24.247], [3.404, -0.082, 23.822], [5.076, 3.17, 17.304], [8.647, 6.32, 24.259], [5.222, 7.934, 20.657], [9.402, 0.445, 19.88], [8.562, 2.995, 20.436], [3.407, 9.162, 22.24], [6.902, 5.17, 23.828], [8.65, 2.506, 22.726], [6.838, 3.064, 18.462], [3.856, -0.25, 17.287], [-0.001, 8.026, 18.458], [10.296, 5.459, 17.556], [6.9, -0.08, 23.826], [8.651, 7.756, 22.724], [1.771, -0.318, 19.414], [1.649, 3.872, 24.2], [8.655, 9.129, 24.192], [5.171, 2.85, 20.707], [6.69, 4.091, 20.144], [1.651, 7.753, 22.723], [5.006, 5.053, 16.606], [4.981, 7.503, 16.248], [1.651, 2.685, 20.653], [5.149, 1.069, 24.254], [5.15, 2.508, 22.726], [5.154, 7.754, 22.725], [1.645, 6.314, 24.253], [6.902, 9.166, 22.243], [10.397, 5.168, 23.829], [5.742, -0.346, 17.072], [9.833, 4.731, 15.022], [1.652, 2.506, 22.724], [3.398, 5.168, 23.831], [3.52, 7.499, 18.747], [8.649, 1.068, 24.253], [6.902, 3.913, 22.244], [8.508, 1.703, 18.579], [7.05, 5.949, 19.467], [3.83, 9.664, 13.266], [3.502, 2.998, 14.073], [9.212, 8.531, 15.456], [1.236, -0.289, 15.528], [1.964, 2.475, 13.572], [2.41, 6.337, 16.792], [4.522, 4.003, 12.751], [10.135, 3.852, 16.651], [1.043, 2.931, 16.208], [4.907, -0.091, 20.09], [8.646, 2.858, 16.593], [4.525, 1.5, 13.725], [1.844, 4.988, 19.565], [7.067, 7.399, 14.998], [6.009, 1.598, 16.349], [2.046, 1.038, 17.479], [6.373, 9.651, 15.191], [9.196, 0.675, 14.377], [6.896, 1.184, 14.193], [9.722, 5.688, 19.988], [9.962, -0.36, 15.593], [7.502, 6.548, 17.046], [3.554, 2.546, 18.459], [9.643, 0.392, 17.198], [3.606, 6.448, 15.418], [3.638, 2.672, 15.876]]}, "notes_on_the_results": {"known_limit": "Where our DFT code holds a lanthanide's 4f shell in the core, it uses pslibrary's PAW files with an added f projector. That projector was set by agreement with VASP, so a repeat in VASP isn't wholly independent. "}, "run_times": ["melt and quench of 2 cells with the learned potential PET-MAD, 64 runs (170 atoms): 2,180 to 5,684 s each on 4 vCPUs (AMD EPYC, Intel Xeon).", "r²SCAN relaxation in our DFT code, 128 runs (170 atoms): 143 to 1,262 s each on 16 vCPUs (AMD EPYC, Intel Xeon).", "HSE06 single point in our DFT code, 4 runs (170 atoms): 430 to 771 s each on 16 vCPUs (AMD EPYC, Intel Xeon)."]}